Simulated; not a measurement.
{"formula": "Sc5Pd2", "space_group": "Ibam", "property": "electric field gradients and quadrupole couplings", "method": {"name": "r²SCAN", "program": "our DFT code", "known_error": "In our tests on 74 crystals, 83 quadrupole couplings of various elements lay typically 10% from the measured ones, and within 25% four times in five, though small ones can be far off."}, "notes": ["The gradients are for atoms at rest. Vzz is the tensor's principal value of largest size. A coupling is the size of eQVzz/h, for the isotope's tabulated quadrupole moment Q (Stone, IAEA, INDC(NDS)-0833, 2021). A site's number counts its element's sites in the structure's order.", "The gradient at Pd is what is left of large parts that cancel. In our repeats of gradients over 0.3 × 10²¹ V/m² that passed our other checks, our DFT code's and VASP's sizes differed by over a quarter at 3 of 36 sites of Pd and 12 of 55 of Pt."], "caution": "Some of these results are doubtful; see the notes after them.", "values": {"sites": {"Sc1": {"Vzz_1e21_V_per_m2": 1.51, "asymmetry": 0.18, "Vzz_axis": "along a", "isotope": "45Sc", "quadrupole_coupling_size_MHz": 8.02, "highest_NQR_line_MHz": 1.71}, "Sc2": {"Vzz_1e21_V_per_m2": -0.89, "asymmetry": 0.24, "Vzz_axis": "at 35° to its shortest bond (to Pd)", "isotope": "45Sc", "quadrupole_coupling_size_MHz": 4.72, "highest_NQR_line_MHz": 1.01}, "Sc3": {"Vzz_1e21_V_per_m2": 2.32, "asymmetry": 0.05, "Vzz_axis": "at 75° to its shortest bond (to Pd)", "isotope": "45Sc", "quadrupole_coupling_size_MHz": 12.3, "highest_NQR_line_MHz": 2.65}, "Pd": {"Vzz_1e21_V_per_m2": 10.3, "asymmetry": 0.26, "isotope": "105Pd", "quadrupole_coupling_size_MHz": 165, "highest_NQR_line_MHz": 48.8}}}, "structure": {"cell": {"a": 6.587, "b": 13.953, "c": 6.37}, "sites": [["Sc", "4a", 0, 0, 0.25], ["Sc", "8g", 0, 0.2257, 0.25], ["Sc", "8j", 0.1428, 0.411, 0], ["Pd", "8j", 0.2461, 0.6246, 0]], "relaxed_in": "r²SCAN", "starting_structure": "a calculated one from the Alexandria database"}, "ground_state": {"method": "r²SCAN", "program": "our DFT code", "energy_above_hull_meV_per_atom": 53, "magnetic_order": "none"}, "notes_on_the_results": {"notes": ["At Pd, a coarser mesh of k-points may change the gradient by up to a quarter, or by 0.04 × 10²¹ V/m² where it is small.", "The remaining notes are on the crystal's structure and ground state.", "Another structure of this formula, one from Alexandria in space group Cccm, lies 13 meV per atom below the crystal."]}, "run_times": {"this_property": ["Our DFT code, r²SCAN single point with electric field gradients, 2 runs (14 atoms): 14 s (320 k-points) and 18 s (600 k-points) on 16 vCPUs (Intel Xeon)."]}}